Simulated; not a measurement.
{"formula": "EuCu5", "space_group": "P6/mmm", "property": "magnetic ground state among collinear orders", "method": {"name": "r²SCAN", "program": "dft", "known_error": "On compounds whose moments are Eu's in our tests, it told rightly whether a magnet has a net moment or is an antiferromagnet in 40 of 65, gave a net moment to 25 of the 51 antiferromagnets, and gave moments to all 6 that have no magnetic order."}, "notes": ["The moments are spins alone, and a site's is that within a sphere whose radius is about 0.4 of its atom's shortest bond.", "The polarisation is averaged over about 0.1 eV.", "Eu's filled 4f levels lie too high, and can add states of one spin at the Fermi level, so the polarisation may be far too large.", "r²SCAN puts Eu's filled 4f levels too high, which narrows the gap of a compound of divalent Eu or closes it, and its volume can be 5% too small. It also binds trivalent Eu too weakly, by about 0.6 eV for each Eu atom beyond its usual error, in our test against measurement.", "r²SCAN can choose the wrong magnetic order in a metal."], "caution": "Some of these results are doubtful; see the notes after them.", "values": {"magnetic_order": "ferromagnetic", "kind_of_order_is_decided_in_this_method": true, "net_moment_μB_per_formula_unit": 7.24, "magnetisation_T": 0.93, "site_moments_μB": {"Eu": 6.73}, "spin_polarisation_at_fermi_level_percent": 22, "list_of_orders": [{"order": "parallel spins", "energy_meV_per_magnetic_atom": 0}, {"order": "spins opposed in none of the Eu–Eu pairs at 4.00 Å and 1/3 at 5.12 Å", "energy_meV_per_magnetic_atom": 12.1}, {"order": "spins opposed in none of the Eu–Eu pairs at 4.00 Å and 2/3 at 5.12 Å", "energy_meV_per_magnetic_atom": 15.7}, {"order": "spins opposed in all of the Eu–Eu pairs at 4.00 Å and 2/3 at 5.12 Å", "energy_meV_per_magnetic_atom": 21}]}, "measured": ["The measured magnetic order is ferromagnetic, at low temperature (quoted by Matsuda et al., Philosophical Magazine, 2020).", "The measured net moment is 7 μB per formula unit, along c, at 2 K, by magnetisation measurements, on a single crystal (Matsuda et al., Philosophical Magazine, 2020).", "A real order can be non-collinear, or repeat over a longer distance than any of the few arrangements that are calculated.", "A measured moment includes the orbital part, which a calculation without spin–orbit coupling leaves out.", "Measured: saturation moment per atom 1.167 μB (single crystal, 2 K, saturation magnetisation)."], "structure": {"cell": {"a": 5.124, "c": 3.997}, "sites": [["Eu", "1a", 0, 0, 0], ["Cu", "2c", "1/3", "2/3", 0], ["Cu", "3g", 0.5, 0, 0.5]], "relaxed_in": "r²SCAN", "starting_structure": "a calculated one from the Materials Project"}, "ground_state": {"method": "r²SCAN", "program": "dft", "energy_above_hull_meV_per_atom": 0}, "notes_on_the_results": {"notes": ["By their coarse meshes of k-points, the list's energies can be several meV off.", "This is the lowest state found from five collinear starts. The list's distances and energies, per Eu, are from rougher runs with fewer k-points, on the structure relaxed from parallel spins. With the full k-points, and relaxed only where that promised a gain, the best other state of short period lies 15.8 meV per Eu higher. An order that turns over less often, as with two layers up and two down, lies closer to parallel spins, at +10.9 meV per Eu with the full k-points, but isn't counted as the best other state. The list leaves out further states, from +22 up."]}}